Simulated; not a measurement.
{"formula": "CaMg5Se6", "space_group": "C2/m", "property": "effective masses", "method": {"name": "r²SCAN without spin–orbit coupling or phonons, as the bare bands' conductivity masses, averaged over each edge's carriers at 300 K", "program": "The DFT code and BoltzTraP2 26.3.1", "known_error": "In our tests against HSE06 with spin–orbit coupling, r²SCAN's mean masses were 8% off for the electrons of 12 semiconductors and 13% off for the holes of nine, which were mostly too light."}, "notes": ["A carrier's mass is the harmonic mean over directions.", "The distance to the next band is the least at one k-point, among the states within 0.1 eV of the edge.", "Coordinates of k are in the reciprocal axes of the conventional cell.", "The remaining notes are on the crystal's structure and ground state.", "The gap in r²SCAN is typically 20 to 30% too narrow, by our tests."], "structure": {"cell": {"a": 6.803, "b": 11.792, "c": 6.801, "beta": 109.43}, "sites": [["Ca", "2a", 0, 0, 0], ["Mg", "2d", 0, 0.5, 0.5], ["Mg", "4g", 0, 0.3321, 0], ["Mg", "4h", 0, 0.166, 0.5], ["Se", "4i", 0.259, 0, 0.7401], ["Se", "8j", 0.2409, 0.327, 0.7446]], "relaxed_in": "r²SCAN", "starting_structure": "a calculated one from the Alexandria database"}, "values": {"electron_mass_mₑ": 0.38, "electron_masses_by_direction_mₑ": {"along [10−1]": 0.34, "along [101]": 0.37, "along b": 0.44}, "electron_density_of_states_mass_mₑ": 0.61, "effective_density_of_conduction_states_at_300_K_per_cm3": 1.2e+19, "conduction_bottom_at": "zone-boundary point k = (0.5, 0.5, −0.5)", "distance_to_the_next_conduction_band_eV": 0.81, "hole_mass_mₑ": 0.94, "hole_masses_by_direction_mₑ": {"at 8° from the normal to the bc plane": 0.79, "at 8° from c": 1.0, "along b": 1.1}, "hole_density_of_states_mass_mₑ": 1.8, "effective_density_of_valence_states_at_300_K_per_cm3": 6e+19, "valence_top_at": "Γ", "distance_to_the_next_valence_band_eV": 0.0}, "ground_state": {"method": "r²SCAN", "program": "dft", "energy_above_hull_meV_per_atom": 26, "magnetic_order": "none"}, "run_times": {"this_property": ["r²SCAN single point with band energies, 5 runs (12 atoms, 36 k-points): from 8 s (bands at 68 k-points) to 24 s (bands at 258 k-points) on 16 vCPUs (AMD EPYC), summing to 81 s.", "BoltzTraP2, band interpolation and Boltzmann transport (12 atoms, 5 bands, 583 irreducible k-points): 6 s on 4 vCPUs (AMD EPYC).", "Together these used 22 vCPU-minutes."]}}